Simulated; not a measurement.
{"formula": "Dy3InC", "space_group": "Pm-3m", "property": "Seebeck coefficient against doping and temperature", "of": {"carriers": "holes"}, "method": {"name": "Boltzmann equation at a constant relaxation time, on HSE06's bands without spin–orbit coupling, as our own script fitted them to its levels and r²SCAN's", "program": "Our DFT code and BoltzTraP2 26.3.1", "known_error": "In our tests on five undoped semimetals at 300 K, it had the wrong sign in two, and missed the measured coefficients by 8 to 79 μV/K, while it gave another, Fe₂VAl, a false gap of about 1 eV. In later tests with our DFT code on ScAs and WSi₂, whose bands overlap by over 1 eV, it had the right signs, and missed their small coefficients by up to 7 μV/K. Our only test on a doped crystal whose bands overlap by over 0.1 eV in r²SCAN was Cu₃SbSe₄, which is really a semiconductor, and there it missed measured coefficients by up to 370 μV/K. Those tests were with spin–orbit coupling."}, "notes": ["BoltzTraP2 interpolated the bands from 174 k-points that symmetry leaves distinct, and misses further points near the edges by about 4 meV.", "Each mass is that of one parabolic band with as many holes and the same conductivity or Seebeck coefficient. Those are of the holes alone, and count the undoped crystal's own among them.", "While one sign of carrier conducts, the coefficient depends on how the relaxation time changes with energy, and not on its length. The second set of values has scattering in proportion to the density of states, which in doped crystals missed measurements by more, nearly always falling short, and sometimes had the wrong sign. Among undoped semimetals it had the measured sign in CoSi, NbP, NbAs, TaAs and ScAs, but on r²SCAN's bands not in Fe₂VAl.", "Doping only moves the Fermi level in the static crystal's bands, which is crude at 10²¹ per cm³. Phonon drag and polarons are left out, and whether the crystal can be so doped or so heated isn't calculated.", "The remaining notes are on the crystal's structure and ground state.", "Dy is calculated as trivalent, with its 4f electrons held in the core, so their moment and levels are left out. Its PAW file is pslibrary's, regenerated with an added f projector that was set by agreement with VASP."], "caution": "Some of these results are doubtful; see the notes after them.", "structure": {"cell": {"a": 4.904}, "sites": [["Dy", "3c", 0, 0.5, 0.5], ["In", "1a", 0, 0, 0], ["C", "1b", 0.5, 0.5, 0.5]], "relaxed_in": "r²SCAN", "starting_structure": "a calculated one from the Materials Project"}, "values": {"net_doping_per_cm3": [1e+18, 1e+19, 1e+20, 1e+21], "seebeck_coefficient_microvolt_per_K": {"300 K": [-30, -28, 3, 50], "600 K": [-27, -24, 3, 84], "900 K": [-17, -15, 7, 104]}, "seebeck_coefficient_with_scattering_by_density_of_states_microvolt_per_K": {"300 K": [21, 22, 26, -28], "600 K": [18, 18, 17, -35], "900 K": [5, 5, 4, -30]}, "conductivity_over_relaxation_time_1e18_per_ohm_m_s": {"300 K": [14, 14, 13, 38], "600 K": [17, 17, 16, 37], "900 K": [21, 21, 20, 36]}, "undoped_seebeck_coefficient_microvolt_per_K": {"300 K": -30, "600 K": -27, "900 K": -17}, "undoped_seebeck_coefficient_with_scattering_by_density_of_states_microvolt_per_K": {"300 K": 21, "600 K": 18, "900 K": 5}, "undoped_conductivity_over_relaxation_time_1e18_per_ohm_m_s": {"300 K": 14, "600 K": 17, "900 K": 21}, "undoped_carriers_of_each_sign_per_cm3": {"300 K": 7.6e+19, "600 K": 1.1e+20, "900 K": 1.8e+20}, "fermi_level_below_the_valence_band_top_eV": {"300 K": [0.12, 0.13, 0.17, 0.42], "600 K": [0.14, 0.14, 0.18, 0.4], "900 K": [0.14, 0.14, 0.17, 0.36]}, "conductivity_mass_in_electron_masses": {"300 K": [0.39, 0.39, 0.4, 0.74], "600 K": [0.43, 0.43, 0.45, 0.76], "900 K": [0.53, 0.54, 0.56, 0.81]}, "seebeck_mass_in_electron_masses": {"300 K": [0.54, 0.54, 0.56, 1.7], "600 K": [0.58, 0.58, 0.6, 1.5], "900 K": [0.77, 0.78, 0.82, 1.5]}, "highest_power_factor_over_relaxation_time_1e10_W_per_m_K2_s": {"300 K": 9.5, "600 K": 27, "900 K": 39}, "doping_at_that_power_factor_per_cm3": {"300 K": 1e+21, "600 K": 1e+21, "900 K": 1e+21}, "seebeck_coefficient_at_that_power_factor_microvolt_per_K": {"300 K": 50, "600 K": 84, "900 K": 104}, "overlap_of_these_bands_eV": 0.24}, "ground_state": {"method": "r²SCAN", "program": "our DFT code", "energy_above_hull_meV_per_atom": 0, "magnetic_order_without_4f_moments": "none"}, "notes_on_the_results": {"notes": ["The bands are r²SCAN's, corrected by a fit to HSE06's own levels at 76 k-points. Near the edges the fit misses a point that is left out of it by about 9 meV, on average.", "The bands have an overlap of 0.24 eV, against an overlap of 0.16 eV in r²SCAN. A narrow gap or an overlap can change much with the method, and these results with it. The 4f electrons of Dy are held in the core. That leaves out their moments, which would scatter the carriers, and their levels, which may lie in the gap and trap them.", "Within 0.3 eV of their top, the valence bands have maxima at Γ (one valley).", "These bands leave out spin–orbit coupling, which our DFT code can't give with the PAW files that we made to hold 4f in the core. It would change the coefficient wherever it splits or moves a band's edge. In VASP's r²SCAN, the bands have an overlap of 0.14 eV with it, and an overlap of 0.19 eV without.", "If the real crystal has a gap, even HSE06 may leave it too narrow or closed, since the structure was relaxed without one, which can move the bonds that set it.", "The undoped crystal's own electrons and holes change the coefficient by 10 μV/K or more up to 10²⁰ per cm³ at 300 K, up to 10²⁰ at 600 K and up to 10²¹ at 900 K, and the second set's often at heavier doping and lower temperature too. Those values, of which some even have their sign reversed, hang on the overlap, and on giving electrons and holes the same relaxation time.", "The undoped values hang on the overlap, and the coefficient above all on the assumption that electrons and holes have the same relaxation time. At 300, 600 and 900 K the two sets disagree even in its sign, so the bands alone don't settle it.", "The highest power factor is sought among the dopings of 10¹⁷ to 10²¹ per cm³ that give the coefficient the carriers' own sign, and leave the Fermi level within 0.5 eV of the overlap. At 300, 600 and 900 K it is still rising at one of those limits. At 300 and 600 K its coefficient is under 100 μV/K in size, so the carriers' own conduction of heat would leave a poor thermoelectric.", "The remaining notes are on the crystal's structure and ground state.", "The ground state's bands, in r²SCAN, touch or overlap only slightly, and that functional can close a real gap."]}, "run_times": {"this_property": ["Our DFT code, r²SCAN single point with band energies, 7 runs (5 atoms, 500 k-points): from 8 s (bands at 8 k-points) to 12 s (bands at 60 k-points) on 4 vCPUs (Intel Xeon), summing to 69 s.", "Gaussian-process model of a hybrid's correction to the bands, 4 runs: 1 to 2 s each on 4 vCPUs, summing to 6 s.", "Our DFT code, HSE06 single point with band energies, 3 runs (5 atoms, 54 k-points, light settings): from 61 s (bands at 20 k-points) to 76 s (bands at 28 k-points) on 16 vCPUs (Intel Xeon), summing to 3.5 min.", "BoltzTraP2, band interpolation and Boltzmann transport (5 atoms, 8 bands, 174 irreducible k-points): 10 s on 4 vCPUs (Intel Xeon).", "BoltzTraP2, band interpolation and search for valleys (5 atoms, 8 bands, 174 irreducible k-points): 9 s on 4 vCPUs (Intel Xeon).", "Together these used 63 vCPU-minutes."]}}